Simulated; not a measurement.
{"formula": "Mg2GeSe4", "space_group": "Pnma", "property": "the gap in a hybrid made for molecules, with unscreened exchange at long range", "method": {"name": "a long-range corrected hybrid, starting from the crystal as relaxed in r²SCAN", "program": "dft", "settings": {"hybrid": "CAM-B3LYP"}, "run_in": "CAM-B3LYP", "as_run": ["The DFT code calculated the crystal as relaxed in r²SCAN, with no atom moved, in CAM-B3LYP, which has 19% exact exchange at short range and 65% at long range, with parameters fitted to molecules."], "in_general": "CAM-B3LYP (Yanai et al., 2004) and LC-ωPBE (Vydrov and Scuseria, 2006) lack a crystal's screening. Spin–orbit coupling and zero-point motion are left out. Allowing for those, in our tests CAM-B3LYP's gaps were 1 to 3 eV too wide in semiconductors and main-group oxides, and LC-ωPBE's 4 to 5, reaching 5 and 7 with partly filled d shells. CAM-B3LYP was within about 1 eV in alkali halides and alkaline-earth fluorides. The DFT code gives the levels and the moments. Our own scripts find the band edges, taking levels between the k-mesh's points from a like hybrid of shorter range."}, "notes": ["The DFT code calculated the crystal as relaxed in r²SCAN, with no atom moved, in CAM-B3LYP, which has 19% exact exchange at short range and 65% at long range, with parameters fitted to molecules."], "structure": {"cell": {"a": 13.503, "b": 7.856, "c": 6.341}, "sites": [["Mg", "4a", 0, 0, 0], ["Mg", "4c", 0.2312, 0.25, 0.4968], ["Ge", "4c", 0.4116, 0.25, 0.9108], ["Se", "4c", 0.0709, 0.25, 0.748], ["Se", "4c", 0.4073, 0.25, 0.2787], ["Se", "8d", 0.168, 0.5157, 0.2458]], "relaxed_in": "r²SCAN", "starting_structure": "a calculated one from the Materials Project"}, "values": {"band_gap_by_CAM-B3LYP_in_eV": 5.11}, "notes_on_the_results": {"notes": ["Band gap (CAM-B3LYP): 5.11 eV, indirect, from Γ to a point near k = (0, 0, 0.33). The least direct gap is 5.25 eV, at a point near k = (0, 0, 0.3). r²SCAN's own gap is 1.87 eV, and its least direct gap is 2.02 eV. Here k is in the reciprocal axes of the conventional cell."]}, "run_times": {"this_calculation": ["CAM-B3LYP single point (28 atoms, 18 k-points): 1.9 min on 32 vCPUs (AMD EPYC).", "The DFT code, double-range-separated hybrid single point with band energies (28 atoms, 18 k-points, bands at 7 k-points): 3.5 min on 32 vCPUs (AMD EPYC).", "Together these used 2.9 vCPU-hours."]}}